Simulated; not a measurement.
{"formula": "Li5PS4Cl2", "space_group": "Amm2", "property": "band gap", "method": {"name": "HSE06, without phonons or spin–orbit coupling, but for the values that name the coupling", "program": "dft", "known_error": "In our tests on 150 semiconductors to which it gave 1 to 4 eV, HSE06 missed the measured gap by 0.3 eV on average, and was up to about 1 eV too narrow in ionic ones."}, "notes": ["Coordinates of k are in the reciprocal axes of the conventional cell."], "structure": {"cell": {"a": 7.181, "b": 10.397, "c": 5.97}, "sites": [["Li", "2a", 0, 0, 0], ["Li", "8f", 0.254, 0.1926, 0.4868], ["P", "2b", 0.5, 0, 0.9434], ["S", "4c", 0.2673, 0, 0.7431], ["S", "4e", 0.5, 0.1601, 0.1456], ["Cl", "4d", 0, 0.1767, 0.2341]], "relaxed_in": "r²SCAN", "starting_structure": "a calculated one from the Materials Project"}, "values": {"band_gap_eV": 3.87, "gap_type": "indirect", "valence_top_at": "zone-boundary point k = (0.5, 1, 0)", "conduction_bottom_at": "zone-boundary point k = (0, 1, 0)", "least_direct_gap_eV": 3.96, "least_direct_gap_at": "zone-boundary point k = (0.5, 1, 0)", "band_gap_with_spin_orbit_eV": 3.87}, "ground_state": {"method": "r²SCAN", "program": "dft", "energy_above_hull_meV_per_atom": 19, "band_gap_eV": 3.12, "magnetic_order": "none"}, "notes_on_the_results": {"notes": ["Spin–orbit coupling doesn't change the gap in r²SCAN on this structure, and so is taken not to change HSE06's."]}, "run_times": {"this_property": ["HSE06 single point with band energies (12 atoms, 32 k-points, bands at 1 k-point): 11 s on 16 vCPUs (Intel Xeon).", "r²SCAN+SOC single point with band energies (12 atoms, 48 k-points, with a search for the band edges over many further k-points): 15 s on 16 vCPUs (AMD EPYC).", "Together these used 6.9 vCPU-minutes.", "Of these, the runs added for a study of the band edges with spin–orbit coupling (methods run: r²SCAN+SOC) used 4.0 vCPU-minutes.", "A calculation may also rest on runs that weren't added for it."]}}